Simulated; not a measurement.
{"conductor": "Al3Sc (L12)", "space_group": "Pm-3m (221)", "shape": "a free-standing (110) film with both faces ending in Al", "atoms_in_the_bare_cut's_repeat": "Al14Sc4", "cover_on_the_upper_face": "F", "nominal_thickness_nm_at_r²SCAN's_lattice": 1.3, "series": ["The (110) films of Al3Sc (L12) with both faces ending in Al, with F on the upper face", "Covers on the 1.30 nm (110) film of Al3Sc (L12) with both faces ending in Al"], "about": "The ballistic conductance counts the channels that are open along the current, with the atoms at rest. It's the most that this perfect periodic structure could pass, with ideal contacts, and isn't a resistivity: a real line conducts far less once it's longer than a mean free path, and roughness can scatter its surface's states most.", "method": "Plane-wave PAW DFT in VASP, in r²SCAN, PBEsol and RPBE, at 450 eV, with the datasets F, Al and Sc_sv, about 13 Å of vacuum and no dipole correction. The structure is r²SCAN's, and in PBEsol and RPBE it's scaled evenly to that method's own bulk volume, without being relaxed again. The self-consistent run, which gives the work function, has a Gaussian smearing of 0.06 eV, and k-points that span 60 Å or more. In its fixed potential we took the bands and their slopes at 784 k-points in r²SCAN, on a mesh that is 3 times as fine near the Fermi level. Our own script then continued each level linearly across its cell of that mesh, found the chemical potential at 300 K, and averaged the number of open channels over the electrons' energies. The bulk's values are calculated likewise, along the same direction. The nominal thickness is that of a layer that holds the conductor's atoms at the bulk's mean volume for an atom. The adsorption energy is over the bare film and half of a molecule of F2, at 0 K and with no zero-point energy, so a negative one binds. 1 fΩ m² is 10⁻¹⁵ Ω m², and one quantum is 77.5 µS.", "structure_found_by": "It's a flat cut through the crystal. It keeps r²SCAN's bulk lattice along its plane, in the shortest repeat. PBEsol relaxed all its atoms, both as cut and from a shaken start with no symmetry. The shaken one ended no lower, to within 7 meV, so r²SCAN then relaxed the other. Longer repeats and other packings weren't searched, so it needn't be the lowest form, and a real film might reconstruct or break up. One F atom in each repeat was then set on the upper face at 6 places in turn, and the whole film was shaken and relaxed in PBEsol. Those ended up to 0.24 eV apart, and r²SCAN relaxed the lowest, in any symmetry that it nearly had and that cost it no energy. It did the same for the next that was over 0.02 eV higher, and this is the lower of the two. Other coverages, other orders and starts beneath the face weren't tried. The cover has one atom in each repeat of the bare film, or 4.2 per nm². It's perfectly ordered, so it changes the bands but scatters nothing. Its atoms lie 4.1 Å apart, in rows that are 5.8 Å apart and run at 0° to [001] and 90° to [1-10]. r²SCAN's relaxation has 0.1 eV of smearing, and k-points that span 40 Å or more. With those it also tried a start with parallel moments and one with mixed signs. No moment of 0.1 μB stayed that lowers the cell by 3 meV, so the final runs start with no spin.", "tests": "Our sums gave free electrons' exact conductance within 1% in one, two and three dimensions, but they can miscount at a node or a small gap, usually upwards, unless the mesh there is very fine. Several metals' bulk conductances are within about 1% of those that a second code, our DFT code, gave by another method, and CoSi's and CuAl2's within 3%. A finer mesh moved most tested bulks' by at most about 1%. In seven films, of Cu, Ru, Mo, NiAl, MoP, CoSi and NbAs, a cutoff of 600 eV, 5 Å more vacuum, denser k-points or a finer mesh for the bands moved r²SCAN's conductance by at most 1.1%, its excess energy by 0.4% and its work function by 0.03 eV (0.7%). ", "lab_check": "The conductance hasn't been checked against measurements. The work functions missed our check, on 24 clean faces of ten elements, in films of 1.5 nm or more, against Derry, Kern and Worth's recommended values (as arXiv:1902.07811 quotes them). On average r²SCAN's were 0.28 eV (5.9%) off, PBEsol's 0.20 eV (4.2%) and RPBE's 0.41 eV (8.7%), mostly too low, where our mark was 5%. Their changes between faces were 38 to 43% off, against a mark of 35%, though about 89% had the right sign.", "results": {"r²SCAN": {"ballistic_conductance_along": {"[001]": {"in_quanta_of_2e2_over_h_per_nm_of_width": 9.44, "per_area_of_the_cross_section_per_fOhm_m2": 0.563, "the_bulk's_per_fOhm_m2": 0.581, "over_the_bulk's": 0.969, "over_the_bare_film's": 0.912, "quanta_with_the_chemical_potential_shifted_by_eV": {"-0.2": 9.54, "-0.1": 10.1, "+0.1": 8.7, "+0.2": 8.22}, "conductivity_over_the_bulk's_if_all_states_had_one_lifetime": 0.674}, "[1-10]": {"in_quanta_of_2e2_over_h_per_nm_of_width": 7.61, "per_area_of_the_cross_section_per_fOhm_m2": 0.453, "the_bulk's_per_fOhm_m2": 0.571, "over_the_bulk's": 0.793, "over_the_bare_film's": 1.06, "quanta_with_the_chemical_potential_shifted_by_eV": {"-0.2": 7.72, "-0.1": 7.81, "+0.1": 7.23, "+0.2": 6.85}, "conductivity_over_the_bulk's_if_all_states_had_one_lifetime": 0.467}}, "density_of_states_at_the_chemical_potential_per_eV_and_atom_of_the_conductor": 0.39, "the_bulk's_density_of_states": 0.291, "mean_of_the_two_faces'_work_functions_eV": 4.05, "adsorption_energy_eV_per_atom": -4.71}, "PBEsol": {"lengths_scaled_by": 0.9967, "ballistic_conductance_along": {"[001]": {"in_quanta_of_2e2_over_h_per_nm_of_width": 9.59, "per_area_of_the_cross_section_per_fOhm_m2": 0.573, "the_bulk's_per_fOhm_m2": 0.584, "over_the_bulk's": 0.981, "over_the_bare_film's": 0.917, "quanta_with_the_chemical_potential_shifted_by_eV": {"-0.2": 9.49, "-0.1": 10.2, "+0.1": 8.75, "+0.2": 8.26}, "conductivity_over_the_bulk's_if_all_states_had_one_lifetime": 0.666}, "[1-10]": {"in_quanta_of_2e2_over_h_per_nm_of_width": 7.61, "per_area_of_the_cross_section_per_fOhm_m2": 0.455, "the_bulk's_per_fOhm_m2": 0.576, "over_the_bulk's": 0.789, "over_the_bare_film's": 1.05, "quanta_with_the_chemical_potential_shifted_by_eV": {"-0.2": 7.72, "-0.1": 7.85, "+0.1": 7.22, "+0.2": 7.17}, "conductivity_over_the_bulk's_if_all_states_had_one_lifetime": 0.452}}, "density_of_states_at_the_chemical_potential_per_eV_and_atom_of_the_conductor": 0.43, "the_bulk's_density_of_states": 0.31, "mean_of_the_two_faces'_work_functions_eV": 4.06, "adsorption_energy_eV_per_atom": -4.52}, "RPBE": {"lengths_scaled_by": 1.0122, "ballistic_conductance_along": {"[001]": {"in_quanta_of_2e2_over_h_per_nm_of_width": 9.42, "per_area_of_the_cross_section_per_fOhm_m2": 0.555, "the_bulk's_per_fOhm_m2": 0.574, "over_the_bulk's": 0.966, "over_the_bare_film's": 0.914, "quanta_with_the_chemical_potential_shifted_by_eV": {"-0.2": 9.24, "-0.1": 10.0, "+0.1": 8.41, "+0.2": 8.3}, "conductivity_over_the_bulk's_if_all_states_had_one_lifetime": 0.666}, "[1-10]": {"in_quanta_of_2e2_over_h_per_nm_of_width": 7.63, "per_area_of_the_cross_section_per_fOhm_m2": 0.449, "the_bulk's_per_fOhm_m2": 0.562, "over_the_bulk's": 0.799, "over_the_bare_film's": 1.05, "quanta_with_the_chemical_potential_shifted_by_eV": {"-0.2": 7.62, "-0.1": 7.8, "+0.1": 7.36, "+0.2": 7.51}, "conductivity_over_the_bulk's_if_all_states_had_one_lifetime": 0.471}}, "density_of_states_at_the_chemical_potential_per_eV_and_atom_of_the_conductor": 0.442, "the_bulk's_density_of_states": 0.328, "mean_of_the_two_faces'_work_functions_eV": 3.96, "adsorption_energy_eV_per_atom": -4.24}}, "agreement_on_the_conductance_per_area": {"[001]": {"range_across_methods_as_percent_of_their_mean": 3, "it_is": "within 3% of the bulk's in at least one method"}, "[1-10]": {"range_across_methods_as_percent_of_their_mean": 1, "it_is": "below the bulk's in every method"}}, "inside_the_film": {"about": "In r²SCAN. The shares of the conductance along [001] weigh each state by its projections on the atoms' spheres, which favour d orbitals.", "layers": 9, "spacings_of_the_top_layers_in_the_bulk_and_here_A": [[1.445, 1.376], [1.445, 1.478], [1.445, 1.445]], "the_cover": {"atoms_per_nm2": 4.2, "height_over_the_conductor's_highest_atom_A": 1.21, "bonds_within_1.25_times_its_shortest_A": {"Al": [1.88, 1.88]}, "percent_of_the_conductance": 1.2}, "percent_of_the_conductance_by_layer_from_the_top": [["Al2", 5.3], ["AlSc", 19.7], ["Al2", 3.8], ["AlSc", 13.4], ["Al2", 4.9], ["AlSc", 18.7], ["Al2", 4.6], ["AlSc", 20.8], ["Al2", 7.7]]}, "structure_in_r²SCAN": {"repeat_A": [[4.0866, 0.0, 0.0], [0.0, 5.7793, 0.0]], "currents'_directions": {"[001]": [1.0, 0.0, 0.0], "[1-10]": [0.0, 1.0, 0.0]}, "atoms_A": [["Al", 1.967, 1.396, 7.547], ["Al", 1.967, -1.386, 7.547], ["Al", 4.01, 0.005, 8.708], ["Sc", 4.01, 2.895, 8.948], ["Al", 1.967, -1.426, 10.35], ["Al", 1.967, 1.436, 10.35], ["Al", 4.01, 2.895, 11.8], ["Sc", 4.01, 0.005, 11.795], ["Al", 1.967, 1.44, 13.26], ["Al", 1.967, -1.43, 13.26], ["Al", 4.01, 0.005, 14.704], ["Sc", 4.01, 2.895, 14.72], ["Al", 1.967, -1.446, 16.157], ["Al", 1.967, 1.456, 16.157], ["Al", 4.01, 2.895, 17.683], ["Sc", 4.01, 0.005, 17.585], ["Al", 1.967, 1.459, 19.01], ["Al", 1.967, -1.449, 19.01], ["F", 1.967, 2.895, 20.222]]}, "run_times": ["r²SCAN relaxation of a bulk crystal, in VASP, 3 runs (1 to 4 atoms): 12 to 28 s each on 16 vCPUs (AMD EPYC).", "r²SCAN bands of a bulk crystal, in VASP (4 atoms): 249 s on 32 vCPUs (Intel Xeon).", "PBEsol relaxation of a bulk crystal, in VASP, 4 runs (1 to 4 atoms): 6 to 19 s each on 16 vCPUs (AMD EPYC).", "PBEsol bands of a bulk crystal, in VASP (4 atoms): 132 s on 32 vCPUs (AMD EPYC).", "RPBE relaxation of a bulk crystal, in VASP, 4 runs (1 to 4 atoms): 6 to 17 s each on 16 vCPUs (AMD EPYC).", "RPBE bands of a bulk crystal, in VASP (4 atoms): 50 s on 32 vCPUs (AMD EPYC).", "PBEsol relaxation of a film, in VASP, 10 runs (18 to 19 atoms): 90 to 2,468 s each on 16 vCPUs (AMD EPYC, Intel Xeon).", "r²SCAN relaxation of a film, in VASP, 3 runs (18 to 19 atoms): 987 to 1,173 s each on 16 vCPUs (AMD EPYC).", "r²SCAN single point of a film, in VASP, 7 runs (18 to 19 atoms): 573 to 1,154 s each on 16 vCPUs (AMD EPYC, Intel Xeon).", "r²SCAN bands of a film, in VASP, 2 runs (18 to 19 atoms): 13,789 to 17,574 s each on 16 vCPUs (AMD EPYC).", "r²SCAN single point of a bulk crystal, in VASP, 2 runs (1 to 4 atoms): 20 to 176 s each on 16 vCPUs (AMD EPYC, Intel Xeon).", "PBEsol bands of a film, in VASP, 2 runs (18 to 19 atoms): 6,062 to 6,466 s each on 16 vCPUs (AMD EPYC).", "PBEsol single point of a bulk crystal, in VASP, 2 runs (1 to 4 atoms): 5 to 38 s each on 16 vCPUs (AMD EPYC, Intel Xeon).", "RPBE bands of a film, in VASP (18 atoms): 5,943 s on 16 vCPUs (AMD EPYC).", "RPBE single point of a bulk crystal, in VASP, 2 runs (1 to 4 atoms): 37 to 131 s each on 16 vCPUs (AMD EPYC).", "PBEsol relaxation of a film, in VASP, which ended unfinished, 7 runs (19 atoms): 2,169 to 3,798 s each on 16 vCPUs (AMD EPYC, Intel Xeon).", "r²SCAN relaxation of a molecule, in VASP, 2 runs (2 atoms): 22 to 31 s each on 16 vCPUs (AMD EPYC).", "r²SCAN single point of a molecule, in VASP (2 atoms): 42 s on 16 vCPUs (AMD EPYC).", "PBEsol single point of a film, in VASP (18 atoms): 359 s on 16 vCPUs (AMD EPYC).", "PBEsol relaxation of a molecule, in VASP, 2 runs (2 atoms): 6 to 47 s each on 16 vCPUs (AMD EPYC).", "PBEsol single point of a molecule, in VASP (2 atoms): 12 s on 16 vCPUs (AMD EPYC).", "RPBE bands of a film, in VASP (19 atoms): 3,465 s on 32 vCPUs (AMD EPYC).", "RPBE single point of a film, in VASP (18 atoms): 352 s on 16 vCPUs (AMD EPYC).", "RPBE relaxation of a molecule, in VASP, 2 runs (2 atoms): 8 to 17 s each on 16 vCPUs (AMD EPYC).", "RPBE single point of a molecule, in VASP (2 atoms): 12 s on 16 vCPUs (AMD EPYC)."]}